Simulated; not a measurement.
{"material": "amorphous Ge₂₇Si₁₄Ga₇S₄₅.₂Se₆.₈", "family": "chalcogenide glasses", "design": {"Ge": 27, "As": 0, "Sb": 0, "Si": 14, "Ga": 7, "chalcogens": {"S": 87, "Se": 13}}, "nominal_atomic_percent": {"Ge": 27, "Si": 14, "Ga": 7, "S": 45.24, "Se": 6.76}, "method": "A learned potential (a NEP fitted to r²SCAN-D3) cooled 16 melts of about 400 atoms from 1400 K at 0.5 K/ps in LAMMPS. The melts were cooled under 0.1 GPa, which was then released. The densities and neighbours are the potential's, at 300 K, over the 16 that stayed amorphous. The mean coordination counts an atom's neighbours, which lie within 1.18 times the sum of the covalent radii. The neighbours are counted in the same way. The rest are means over small cells, which the potential quenched faster. r²SCAN-D3 in the DFT code relaxed the atoms without spin, in a cell whose volume the potential had set, and HSE06 was run on the result. A gap lies between a cell's highest filled and lowest empty levels at Γ. The gap without tail states leaves about four orbitals per hundred atoms out of each band. The formation energy is from the elements' crystals, with no correction. The quench is many orders of magnitude faster than any real melt's, and the glass has no hydrogen or pores, so a deposited film may be denser or lighter. This composition may crystallise or unmix when it is really melted. In tests r²SCAN-D3 lowered the potential's resting cells by 20 to 75 meV/atom, so the potential's structures are approximate.", "check_against_measurements": {"summary": "This method's density was compared with 44 bulk chalcogenide glasses. It was 5% low on average and 12% low at worst, and a change between any two was off by 4.4% (root mean square). Between like glasses of one series it did no better than keeping the volume of an atom constant. The error follows the composition, for a reason that is unchecked. Ge–As–Se glasses with at most 25% Ge and at least 60% Se were 6 to 10% too light and GeS₂ 12%, while selenides with 33 to 40% Ge were within 2%, glasses with Ga within about 3%, and tellurides 0 to 5% too light. The number density is the same quantity over the known mean mass, so it has the same errors. No deposited film was compared, and nor was any gap, formation energy or coordination number.", "properties": {"density": {"bar": "met", "least_change_taken_as_resolved": "13%"}, "number density": {"bar": "met", "least_change_taken_as_resolved": "13%"}}}, "density_g_per_cm3": {"mean": 3.085, "standard_error": 0.012}, "atoms_per_nm3": {"mean": 38.493, "standard_error": 0.147}, "mean_coordination": {"mean": 2.991, "standard_error": 0.005}, "formation_energy_ev_per_atom": {"mean": -0.352, "standard_error": 0.004}, "r2scan_gap_ev": {"mean": 0.848, "standard_error": 0.098}, "r2scan_gap_without_tail_states_ev": {"mean": 1.813, "standard_error": 0.06}, "hse06_gap_ev": {"mean": 1.177, "standard_error": 0.107}, "hse06_gap_without_tail_states_ev": {"mean": 2.244, "standard_error": 0.07}, "each_glass_density_g_per_cm3": [3.123, 3.146, 3.098, 3.086, 3.091, 3.02, 3.052, 3.044, 3.123, 3.065, 3.141, 3.154, 3.068, 3.08, 3.081, 2.981], "neighbours": {"Ga": {"Ga": {"number": 0.018, "distance_angstrom": 2.543}, "Ge": {"number": 0.587, "distance_angstrom": 2.479}, "Si": {"number": 0.011, "distance_angstrom": 2.504}, "S": {"number": 2.739, "distance_angstrom": 2.336}, "Se": {"number": 0.625, "distance_angstrom": 2.441}}, "Ge": {"Ga": {"number": 0.152, "distance_angstrom": 2.479}, "Ge": {"number": 1.894, "distance_angstrom": 2.521}, "Si": {"number": 0.049, "distance_angstrom": 2.415}, "S": {"number": 1.177, "distance_angstrom": 2.375}, "Se": {"number": 0.312, "distance_angstrom": 2.5}}, "Si": {"Ga": {"number": 0.006, "distance_angstrom": 2.504}, "Ge": {"number": 0.095, "distance_angstrom": 2.415}, "Si": {"number": 0.049, "distance_angstrom": 2.492}, "S": {"number": 3.606, "distance_angstrom": 2.135}, "Se": {"number": 0.275, "distance_angstrom": 2.293}}, "S": {"Ga": {"number": 0.424, "distance_angstrom": 2.336}, "Ge": {"number": 0.702, "distance_angstrom": 2.375}, "Si": {"number": 1.116, "distance_angstrom": 2.135}}, "Se": {"Ga": {"number": 0.648, "distance_angstrom": 2.441}, "Ge": {"number": 1.248, "distance_angstrom": 2.5}, "Si": {"number": 0.569, "distance_angstrom": 2.293}}}, "small_cells": {"asked": 6, "relaxed": 6, "with_hse06": 6, "whose_relaxation_ended_early": 0, "with_crystalline_order": 0}, "run_times": ["a learned potential's quench at 0.5 K/ps in LAMMPS, 4 melts to a run, 4 runs (400 atoms): 7,467 to 8,390 s each on 4 vCPUs (AMD EPYC).", "a learned potential's quench of 6 small cells in LAMMPS (80 atoms): 246 s on 4 vCPUs (AMD EPYC).", "r²SCAN-D3 relaxation, 6 runs (77 to 82 atoms): 88 to 235 s each on 16 vCPUs (AMD EPYC, Intel Xeon).", "r²SCAN-D3 single point, 6 runs (77 to 82 atoms): 10 to 26 s each on 16 vCPUs (AMD EPYC, Intel Xeon).", "HSE06 single point, 6 runs (77 to 82 atoms): 24 to 37 s each on 16 vCPUs (AMD EPYC, Intel Xeon)."]}